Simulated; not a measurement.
{"formula": "Mg3BiN", "space_group": "Pm-3m", "property": "point defect", "of": {"defect": "C on Bi's site"}, "method": {"name": "HSE06 supercell at one k-point, with the atoms held where r²SCAN left them after a search in PBEsol, and corrected for its size", "program": "VASP 6.6.1, with our DFT code for the band gap and the permittivities, and pydefect 0.10.1 for the correction"}, "notes": ["Only the nearest neighbours are listed, so longer bonds may be left out.", "The remaining notes are on the crystal's structure and ground state.", "Without spin–orbit coupling, the gap in r²SCAN of a compound of Pb, Bi or Po can be far wider than the real one, as it is in PbTe and Bi₂Te₃.", "With spin–orbit coupling a gap in r²SCAN is usually too narrow, so it needn't be nearer the real one than the gap without."], "structure": {"cell": {"a": 4.396}, "sites": [["Mg", "3c", 0, 0.5, 0.5], ["Bi", "1a", 0, 0, 0], ["N", "1b", 0.5, 0.5, 0.5]], "relaxed_in": "r²SCAN", "starting_structure": "a calculated one from the Open Quantum Materials Database"}, "values": {"host_band_gap_eV": 1.26, "stable_charges": [1, 0, -1], "transition_levels": [{"charges": "+1/0", "above_valence_band_eV": 0.16, "below_conduction_band_eV": 1.1}, {"charges": "0/-1", "above_valence_band_eV": 0.4, "below_conduction_band_eV": 0.86}]}, "ground_state": {"method": "r²SCAN", "program": "our DFT code", "energy_above_hull_meV_per_atom": 0, "magnetic_order": "none"}, "notes_on_the_results": {"notes": ["Charges from +3 to −1 were calculated, in a supercell of 50 atoms whose images lie 9.8 Å apart. There, at one mean-value k-point, away from Γ, VASP relaxed 21 defect structures with PBEsol, and then, with r²SCAN, the best at each charge that the defect held. A relaxation stops, often at its first step in the second functional, once it is predicted to gain under 4 meV more in the first or 8 meV in the second, and that gain is counted. One that runs out of steps may have up to 50 meV left. The size correction (after Kumagai and Oba) uses a static permittivity of 27.", "VASP then ran HSE06 on four of the defect's structures and on the perfect cell, with the atoms held. Those are the states that were stable in r²SCAN or might become so, and the hybrid hasn't tested any other charge. The valence-band top is the perfect cell's highest level, moved by r²SCAN's step from its k-point to the true top, and the gap of 1.3 eV is HSE06's by our DFT code. These values leave out spin–orbit coupling, which narrows the ground state's gap by 0.41 eV.", "As the Fermi level rises through the gap, the defect's charge goes from +1 to 0, then −1. (+1/0) lies 0.16 eV above the valence-band top and 1.10 eV below the conduction-band bottom. (0/−1) lies 0.40 eV above the valence-band top and 0.86 eV below the conduction-band bottom.", "Counting from the valence-band top, the study from r²SCAN's energies, in the same gap, has (+1/0) at 0.10 eV; (0/−1) at 0.45 eV.", "At a charge of −1, it has 8 Mg at 2.39 to 3.03 Å, where Bi had 12 Mg at 3.11 Å (of which 4 Mg are now 3.53 to 3.62 Å away), and lies 0.7 Å off the site. At a charge of 0, with one unpaired electron and 53% of the atoms' spin on one C, it has 8 Mg at 2.33 to 3.15 Å, where Bi had 12 Mg at 3.11 Å (of which 4 Mg are now 3.81 to 3.84 Å away), and lies 0.8 Å off the site. At a charge of +1, it has 4 Mg at 2.16 Å, where Bi had 12 Mg at 3.11 Å (of which 8 Mg are now 3.51 to 4.45 Å away), and lies 1.6 Å off the site."], "on_the_method": {"known_error": "Only two deep acceptors' levels were checked, which were 0.06 and 0.13 eV deeper than measured."}}, "run_times": {"this_property": ["Our DFT code, r²SCAN single point (5 atoms, 108 k-points): 5 s on 4 vCPUs (AMD EPYC).", "Our DFT code, HSE06 single point with band energies (5 atoms, 256 k-points, bands at 3 k-points): 24 s on 16 vCPUs (Intel Xeon).", "Our DFT code, r²SCAN single point with band energies (5 atoms, 256 k-points, bands at 4 k-points): 8 s on 4 vCPUs (Intel Xeon).", "Our DFT code, r²SCAN DFPT Γ-point phonons, permittivity and Born charges with their ground state (5 atoms, 256 k-points, 2,048-point k-mesh for the density and further k-points of its own for the field's response): 2.0 min on 4 vCPUs (Intel Xeon).", "pydefect, finite-size charge corrections, 25 runs: 1 to 3 s each on 4 vCPUs, summing to 50 s.", "Its runs, timed or not, include those on the perfect crystal, and the semilocal search for the defect's structures."]}}